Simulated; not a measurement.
{"title": "A matched pair for the selective deposition of HfO₂: HfCp₂Cl₂, with SiMe₂(NMe₂)₂ as the inhibitor, on Cu(111) and on SiO₂", "precursor": "HfCp₂Cl₂ [dichlorobis(cyclopentadienyl)hafnium]", "inhibitor": "SiMe₂(NMe₂)₂ [bis(dimethylamino)dimethylsilane]", "co-reactant": "H₂O [water]", "series": ["Selective deposition: each precursor, after SiMe₂(NMe₂)₂ [bis(dimethylamino)dimethylsilane], on two surfaces. The first is bare Cu(111), and the second is amorphous SiO₂ with 4.1 OH per nm²", "Selective deposition: HfCp₂Cl₂ [dichlorobis(cyclopentadienyl)hafnium], after each inhibitor, on two surfaces. The first is bare Cu(111), and the second is amorphous SiO₂ with 4.1 OH per nm²"], "method": "Plane-wave PAW DFT, on periodic slabs. Learned potentials quenched any glass and proposed the poses and paths, and r²SCAN+rVV10 refined the lowest, so it gives the structures, bond lengths and charges. The other functionals' energies are single points on those structures, with hybrids only where the slab has a gap. A lower pose or path may exist, and only a few sorts of first reaction were searched. On a layer those were up to three sorts at what is left of the surface, and one attack on the inhibitor.", "known_errors": "Such calculations failed our test of whether they predict a measured selectivity. A kinetic rule, which we fixed beforehand, turned their energies into a call of growth on one surface, on the other, or with no selectivity. It was right for 22 of 50 published cases (44%), where always saying “no selectivity” is right for 25. Of the 25 selective cases it got 6 and had 3 backwards, and it called 9 of the other 25 selective. Where all the functionals agreed it was right for 19 of 38. On 24 further cases it got 11, as does that same guess. This tests the slabs, the energies and that rule together, and says nothing of any one energy's accuracy. The simpler comparisons of rates that are given here weren't tested themselves, and neither they nor the methods' agreement should be read as a forecast of whether or where a film grows. Each surface is one small, ideal patch, which is taken to stay as it is. A rate is that of the most reactive site that was found, however scarce, so a face with few such sites can seem as reactive as one with many. Steps, grain boundaries, dirt, later reactions, the precursor's decomposition in the gas and the growth of nuclei are left out, so a ratio of first steps' rates isn't a film's selectivity. This method's transition states missed our check against measurements: r²SCAN+rVV10 put 18 of 19, mostly of small molecules on silicon and metals, lower against the gas than experiments do, and was off by 0.38 eV on average (76% of their mean size, or 3.7 decades in a rate at 250 °C), and rev-vdW-DF2 by 0.30 eV (59%). A second check judged r²SCAN+rVV10's mean errors by pass marks that we fixed beforehand. Its measurements are mostly of small molecules, and its desorptions mostly of weakly bound ones, near 200 K. The 55 free-energy barriers to desorption from metals were 22% off, mostly too high, which passes, but is no better than guessing one value for all (rev-vdW-DF2 was 30% off, mostly too low, and misses). Without Au and Ag r²SCAN+rVV10's error is 32%, which would miss. The 31 on bare oxides and graphite were 18% off, which passes (rev-vdW-DF2 was 29% off, and misses). The 20 prefactors of desorption were 1.5 decades off, mostly too high, which only just passes, but is no better than guessing one value for all. The 16 free-energy barriers to a first reaction on metals were 26% off, mostly too low, which misses (rev-vdW-DF2 was 26% off, mostly too low, and misses). The 14 free-energy barriers to a layer's decomposition on metals were 51% off, mostly too high, which misses, and is no better than guessing one value for all (rev-vdW-DF2 was 50% off, and misses). The worst was four times too high, in a perfect layer that left its fragments no free site, and 3 more layers gave no value. The 10 chances that a precursor reacts at a collision were 4.2 decades off, too high in 8, which misses, and is no better than guessing one value for all (rev-vdW-DF2 was 4.0 decades off, too high in 8, and misses). About half of those references are our estimates from the dose that saturates a face, whereas the calculation is for its best site. The 12 chances that H₂ or CH₄ reacts at a collision with a metal were 1.6 decades off, too high in 12, which passes (rev-vdW-DF2 was 1.0 decades off, too high in 10, and passes). The 43 full layers' densities were 27% off, which misses. On metals the outcome was right for 42 of 43 molecules that react on heating, and 18 of 27 that leave whole, which misses. Another 5 of its slowest cases hadn't ended. No rate was checked for a precursor of Mo, Ru or Hf, on a native oxide, or for any precursor on a layer. The SiO₂ slab isn't in its lowest form. The values here count from the slab as it was prepared, unless they say otherwise.", "definitions": "Energies are electronic ones, in eV, with no zero-point term. A binding energy, a top and a reaction energy count from the surface and the molecule apart, and are negative where they lie lower. A reaction's top is its highest saddle, or what stands in for one, and its products may lie higher still. Its barrier is that top above the whole molecule's bound state, as it's given. No barrier was searched between that state and the gas or a path's start, so the desorption barrier is taken as the binding's size. A reaction's values are those of the site where its path was followed, and its product may lie lower at another. A table of the fastest reaction's rates takes each method's own fastest at each temperature. But on a layer each reaction's way in from the gas was followed too, and gives the top where it's the harder step. A layer's loss counts from the intact layer, with any co-reactant apart. It's that of one of the better-held molecules, so a weaker one may go sooner, and the last ones later. A method that has no value for it is given r²SCAN+rVV10's in the fates. Those and the uptakes are a freshly dosed layer's, before any co-reactant. A star marks what is bound to the surface, and ·H a molecule or ligand that has taken up a hydrogen.", "rates": {"about": "Rates are by transition-state theory, from each named method's energies on r²SCAN+rVV10's structures, with a value for each temperature. The spread is the range of the methods' logarithms. rev-vdW-DF2 and optB88-vdW are close kin, so their agreement shows little. Gases are ideal, with their translation, rigid rotation, symmetry number and spin. Calculated vibrations are r²SCAN+rVV10's harmonic ones, of the whole molecule and of the surface's light atoms that it engages. A small imaginary one counts as real, and any under 50 cm⁻¹ is raised to that. Estimated vibrations come from a rule of ours, which turns a gas's rigid motions into soft vibrations and is fitted to calculated ones, so their prefactors are only typical ones. On 919 calculated states, most of them outside that fit, it misses the free energy's thermal part by 12% on average (about 13-fold in a rate at 280 °C), and by far more with bulky ligands, so it's shifted to match a like calculated state where there is one. For a bulky precursor that is bonded or reacting on an insulator's layer, that shift instead comes from fits of ours to how tightly its structure is held, made on about 4,000 calculated states. With each face left out in turn, they miss those states' thermal part by 5% on average (about threefold in a rate at 250 °C). They're less sure in the most crowded states, and at a top that is no saddle. Every site is taken to cover 0.2 nm², to match the calculated one, to ignore its neighbours and to trap each molecule that strikes it while it's empty. Desorption follows from that by detailed balance. “At once” marks a constant over kT/h, about 10¹³ s⁻¹, where this theory fails and no spread is given. A reaction's rate is how fast an unreacted site is converted for good, if that were its only reaction. A product can fall back until its by-product leaves, or until a further step uses it up, which is assumed to take a second. Only the time that a site spends unreacted is counted, so a rate can exceed that step's. A layer's group that leaves as a molecule counts as lost only once it's in the gas. An H atom that splits off an arriving molecule on a metal is assumed not to return. The rate includes the wait for a molecule, so it can't exceed the collisions, and methods that all reach that limit may still differ on the barrier. Tunnelling, other conformers and a weakly bound molecule's free gliding are left out, so the spread isn't the whole error. These are single steps on an ideal face, and not rates of growth.", "celsius": [150, 250, 350], "pressures_Pa": {"precursor": 10, "inhibitor": 100, "co-reactant": 100}}, "surfaces": {"Cu(111)": {"is": "bare Cu(111)", "work_function_eV": {"r²SCAN+rVV10": 4.93}}, "SiO₂": {"is": "amorphous SiO₂ with 4.1 OH per nm²", "note": "This is one patch of 1.5 nm² of one glass, whose sites differ from each other and from other patches'. It has strained small rings, and hollows about 5 Å deep.", "its_form_here": "These are the values of another form of the surface, 0.02 eV below the prepared one in r²SCAN+rVV10, to which it relaxed once a molecule was taken off.", "slab's_band_edges_from_the_vacuum_eV": {"r²SCAN+rVV10": {"highest_filled": -7.93, "lowest_empty": -1.73}, "HSE06-D3(BJ)": {"highest_filled": -8.87, "lowest_empty": -1.55}}}}, "precursor_on_the_clean_surfaces": {"Cu(111)": {"cell": "0.88 nm², 64 atoms before the gas, 4×4 k-points and 510 eV", "whole_molecule": {"held_by": "1 bond between its Cl and the face's Cu", "shortest_distances_Å": {"its Cl to the face's Cu": 2.51}, "bader_charge_of_the_bound_molecule_e": -0.02, "binding_energy_eV": {"r²SCAN+rVV10": -1.0, "rev-vdW-DF2": -0.75, "optB88-vdW": -0.94, "spread": "0.25 eV (25%)"}, "vibrations": "calculated", "desorption": {"log10_prefactor_per_second_at_250_C": 17.2, "log10_rate_constant_per_second": {"r²SCAN+rVV10": [6.4, 8.5, 9.9], "rev-vdW-DF2": [9.3, 10.9, 11.9], "optB88-vdW": [7.2, 9.1, 10.4], "spread": [2.9, 2.4, 2.0]}}}, "fastest_reaction_by_r²SCAN+rVV10_at_250_C": {"equation": "HfCp₂Cl₂ → C₁₀H₉Cl₂Hf* + H*, by C–H scission", "doubts": ["Some of these results are doubtful; see the notes after them."], "sort": "scission of one of its C–H bonds", "lengths_at_its_top_Å": {"C–H, parting": 1.64}, "bader_charge_of_the_gas's_atoms_at_its_end_e": -0.86, "barrier_eV": {"r²SCAN+rVV10": 1.09, "rev-vdW-DF2": 1.4, "optB88-vdW": 1.6, "spread": "0.51 eV (47%)"}, "top_eV": {"r²SCAN+rVV10": 0.1, "rev-vdW-DF2": 0.65, "optB88-vdW": 0.67, "spread": "0.57 eV (570%)"}, "reaction_energy_eV": {"r²SCAN+rVV10": -0.9, "rev-vdW-DF2": -0.19, "optB88-vdW": -0.17, "spread": "0.73 eV (81%)"}, "vibrations": "calculated", "log10_prefactor_per_second_at_250_C": 12.1, "notes_on_the_results": {"doubts": ["By r²SCAN+rVV10 at 250 °C its H could return within a second, so its rate holds only if that H is carried off."]}}, "log10_rate_of_the_fastest_reaction_per_site_per_second": {"r²SCAN+rVV10": [1.0, -1.3, -1.3], "rev-vdW-DF2": [-6.1, -6.7, -5.8], "optB88-vdW": [-5.1, -6.6, -5.9], "spread": [7.1, 5.4, 4.6]}, "other_reactions": [{"equation": "HfCp₂Cl₂ → Hf(C₅H₅)₂Cl* + Cl*", "r²SCAN+rVV10": {"top_eV": -0.71, "reaction_energy_eV": -0.88}, "notes_on_the_results": {"doubts": ["At 250 °C its product mostly falls back."]}}, {"equation": "HfCp₂Cl₂ → Hf(C₅H₅)Cl₂* + C₅H₅*", "doubts": ["Some of these results are doubtful; see the notes after them."], "r²SCAN+rVV10": {"top_eV": -0.19, "reaction_energy_eV": -1.23}, "notes_on_the_results": {"doubts": ["At 250 °C its product mostly falls back.", "A stretch of its way has no located saddle, and a higher one may lie there.", "One of its bonds parts where no saddle was located, so its saddle is that of another stage.", "On its path the molecule comes near its periodic image, so the values include that contact."]}}]}, "SiO₂": {"cell": "1.45 nm², 101 atoms before the gas, 1×1 k-points and 540 eV", "whole_molecule": {"held_by": "1 hydrogen bond between its Cl and the face's H", "shortest_distances_Å": {"its Cl to the face's H": 2.09}, "bader_charge_of_the_bound_molecule_e": 0.07, "binding_energy_eV": {"r²SCAN+rVV10": -1.31, "rev-vdW-DF2": -1.22, "optB88-vdW": -1.56, "HSE06-D3(BJ)": -1.51, "ωB97M-V": -1.39, "spread": "0.34 eV (26%)"}, "vibrations": "calculated", "desorption": {"log10_prefactor_per_second_at_250_C": 18.4, "log10_rate_constant_per_second": {"r²SCAN+rVV10": [4.0, 6.7, 8.6], "rev-vdW-DF2": [5.1, 7.6, 9.3], "optB88-vdW": [1.0, 4.3, 6.6], "HSE06-D3(BJ)": [1.6, 4.8, 7.0], "ωB97M-V": [3.0, 6.0, 7.9], "spread": [4.1, 3.3, 2.7]}}}, "fastest_reaction_by_r²SCAN+rVV10_at_250_C": {"equation": "O–H* + HfCp₂Cl₂ → O–Hf(C₅H₅)₂Cl* + HCl", "sort": "exchange of its Cl with the face's O–H", "lengths_at_its_top_Å": {"O–H, parting": 1.08, "H–Cl, forming": 1.72, "Hf–O, forming": 2.19}, "barrier_eV": {"r²SCAN+rVV10": 0.87, "rev-vdW-DF2": 0.93, "optB88-vdW": 1.03, "HSE06-D3(BJ)": 1.04, "ωB97M-V": 0.96, "spread": "0.17 eV (20%)"}, "top_eV": {"r²SCAN+rVV10": -0.45, "rev-vdW-DF2": -0.29, "optB88-vdW": -0.53, "HSE06-D3(BJ)": -0.47, "ωB97M-V": -0.43, "spread": "0.24 eV (53%)"}, "reaction_energy_with_the_by_product_in_the_gas_eV": {"r²SCAN+rVV10": -0.23, "rev-vdW-DF2": -0.16, "optB88-vdW": -0.34, "HSE06-D3(BJ)": -0.26, "ωB97M-V": -0.26, "spread": "0.18 eV (78%)"}, "desorption_barrier_of_the_by_product_eV": {"r²SCAN+rVV10": 0.3, "rev-vdW-DF2": 0.26, "optB88-vdW": 0.33, "HSE06-D3(BJ)": 0.27, "ωB97M-V": 0.26, "spread": "0.07 eV (23%)"}, "vibrations": "calculated", "log10_prefactor_per_second_at_250_C": 11.3, "notes_on_the_results": {"doubts": ["A path with a saddle 0.41 eV lower was passed over, for its poorer product or its other stages."]}}, "log10_rate_of_the_fastest_reaction_per_site_per_second": {"r²SCAN+rVV10": [1.7, 1.1, 0.4], "rev-vdW-DF2": [0.2, -0.4, -0.9], "optB88-vdW": [0.0, 1.7, 1.1], "HSE06-D3(BJ)": [-0.2, 1.2, 0.5], "ωB97M-V": [0.8, 0.9, 0.3], "spread": [1.9, 2.1, 2.0]}, "other_reactions": [{"equation": "O–H* + HfCp₂Cl₂ → O–Hf(C₅H₅)Cl₂* + CpH", "r²SCAN+rVV10": {"top_eV": 0.07, "reaction_energy_with_the_by_product_in_the_gas_eV": -0.76}, "notes_on_the_results": {"doubts": ["A neighbouring proton served, and at the path's end its group hasn't got the reacting group's own in return."]}}]}}, "inhibitor_on_the_clean_surfaces": {"Cu(111)": {"cell": "0.88 nm², 64 atoms before the gas, 4×4 k-points and 510 eV", "whole_molecule": {"held_by": "no bond or hydrogen bond, going by distances", "shortest_distances_Å": {"its N to the face's Cu": 2.35}, "its_most_stretched_bond": "Si–N, by 3%", "bader_charge_of_the_bound_molecule_e": 0.01, "binding_energy_eV": {"r²SCAN+rVV10": -1.16, "rev-vdW-DF2": -0.77, "optB88-vdW": -0.94, "spread": "0.39 eV (34%)"}, "vibrations": "calculated", "desorption": {"log10_prefactor_per_second_at_250_C": 19.7, "log10_rate_constant_per_second": {"r²SCAN+rVV10": [6.9, 9.4, 11.0], "rev-vdW-DF2": [11.5, "at once", "at once"], "optB88-vdW": [9.5, 11.5, 12.8], "spread": [4.6, null, null]}}}, "fastest_reaction_by_r²SCAN+rVV10_at_250_C": {"equation": "SiMe₂(NMe₂)₂ → C₆H₁₇N₂Si* + H*, by C–H scission", "doubts": ["Some of these results are doubtful; see the notes after them."], "sort": "scission of one of its C–H bonds", "lengths_at_its_top_Å": {"C–H, parting": 1.96}, "bader_charge_of_the_gas's_atoms_at_its_end_e": -0.38, "barrier_eV": {"r²SCAN+rVV10": 1.09, "rev-vdW-DF2": 0.92, "optB88-vdW": 0.98, "spread": "0.17 eV (16%)"}, "top_eV": {"r²SCAN+rVV10": -0.06, "rev-vdW-DF2": 0.15, "optB88-vdW": 0.04, "spread": "0.21 eV"}, "reaction_energy_eV": {"r²SCAN+rVV10": -0.47, "rev-vdW-DF2": -0.07, "optB88-vdW": -0.18, "spread": "0.40 eV (85%)"}, "vibrations": "calculated", "log10_prefactor_per_second_at_250_C": 14.9, "notes_on_the_results": {"doubts": ["By r²SCAN+rVV10 at 250 °C its H could return within a second, so its rate holds only if that H is carried off.", "Its reaction energy is that of a lower form of the product, to which no way was calculated."]}}, "log10_rate_of_the_fastest_reaction_per_site_per_second": {"r²SCAN+rVV10": [1.8, 1.5, 1.3], "rev-vdW-DF2": [-0.7, -0.6, -0.5], "optB88-vdW": [0.6, 0.5, 0.4], "spread": [2.5, 2.1, 1.8]}, "other_reactions": [{"equation": "SiMe₂(NMe₂)₂ → SiMe₂(NMe₂)* + NMe₂*", "doubts": ["Some of these results are doubtful; see the notes after them."], "r²SCAN+rVV10": {"top_eV": 0.23, "reaction_energy_eV": -0.65}, "notes_on_the_results": {"doubts": ["At 250 °C its product mostly falls back.", "Another proposed path, which might be lower, came to nothing in DFT.", "On its path the molecule comes near its periodic image, so the values include that contact.", "Its reaction energy is that of a lower form of the product, to which no way was calculated."]}}]}, "SiO₂": {"cell": "1.45 nm², 101 atoms before the gas, 1×1 k-points and 540 eV", "whole_molecule": {"held_by": "2 hydrogen bonds between its N and the face's H", "shortest_distances_Å": {"its N to the face's H": 1.6}, "bader_charge_of_the_bound_molecule_e": 0.17, "binding_energy_eV": {"r²SCAN+rVV10": -1.3, "rev-vdW-DF2": -1.23, "optB88-vdW": -1.45, "HSE06-D3(BJ)": -1.28, "ωB97M-V": -1.21, "spread": "0.24 eV (18%)"}, "vibrations": "calculated", "desorption": {"log10_prefactor_per_second_at_250_C": 20.2, "log10_rate_constant_per_second": {"r²SCAN+rVV10": [5.7, 8.5, 10.3], "rev-vdW-DF2": [6.5, 9.1, 10.9], "optB88-vdW": [3.9, 7.0, 9.1], "HSE06-D3(BJ)": [5.9, 8.6, 10.4], "ωB97M-V": [6.7, 9.3, 11.0], "spread": [2.8, 2.3, 1.9]}}}, "fastest_reaction_by_r²SCAN+rVV10_at_250_C": {"equation": "O–H* + SiMe₂(NMe₂)₂ → O–SiMe₂(NMe₂)* + HNMe₂", "sort": "exchange of its NMe₂ with the face's O–H", "lengths_at_its_top_Å": {"O–H, parting": 1.95, "H–N, forming": 1.02, "Si–O, forming": 2.2}, "barrier_eV": {"r²SCAN+rVV10": 0.5, "rev-vdW-DF2": 0.55, "optB88-vdW": 0.45, "HSE06-D3(BJ)": 0.6, "ωB97M-V": 0.35, "spread": "0.25 eV (50%)"}, "top_eV": {"r²SCAN+rVV10": -0.8, "rev-vdW-DF2": -0.68, "optB88-vdW": -0.99, "HSE06-D3(BJ)": -0.69, "ωB97M-V": -0.86, "spread": "0.31 eV (39%)"}, "desorption_barrier_of_the_by_product_eV": {"r²SCAN+rVV10": 0.41, "rev-vdW-DF2": 0.37, "optB88-vdW": 0.54, "HSE06-D3(BJ)": 0.41, "ωB97M-V": 0.45, "spread": "0.17 eV (41%)"}, "vibrations": "calculated", "log10_prefactor_per_second_at_250_C": 11.3}, "log10_rate_of_the_fastest_reaction_per_site_per_second": {"r²SCAN+rVV10": [3.6, 2.3, 1.4], "rev-vdW-DF2": [2.3, 1.2, 0.4], "optB88-vdW": [4.6, 4.1, 2.9], "HSE06-D3(BJ)": [2.3, 1.2, 0.4], "ωB97M-V": [4.4, 2.9, 1.8], "spread": [2.3, 2.9, 2.5]}}}, "inhibitor_layers": {"Cu(111)": {"form": "a layer of SiC₆H₁₇N₂ from SiMe₂(NMe₂)₂, held by C–Cu bonds (SiMe₂(NMe₂)₂ → SiC₆H₁₇N₂* + ½ H₂)", "molecules_in_the_cell": 3, "molecules_per_nm2": 2.0, "height_Å": 6.1, "bonds_to_the_face": {"C–Cu": {"for_each_molecule": 1.7, "mean_Å": 2.16}, "N–Cu": {"for_each_molecule": 0.7, "mean_Å": 2.19}}, "share_of_the_face_hidden_from_above": 0.95, "widest_opening_from_above_Å": 1.1, "widest_opening_with_one_missing_Å": 5.5, "energy_of_adding_the_first_eV": {"r²SCAN+rVV10": -0.42, "rev-vdW-DF2": 0.03, "optB88-vdW": -0.05, "spread": "0.45 eV (107%)"}, "notes_on_the_results": {"doubts": ["By r²SCAN+rVV10 this form wouldn't be taken up in 100 s at 100 Pa and then stay for a second, between 100 and 300 °C, so the layer may not form.", "At 200 °C, with the inhibitor at 100 Pa and what it gives off at 0.1 Pa, this layer's free energy is about 1.4 eV a cell above that of the clean face, by r²SCAN+rVV10 and a lone molecule's thermal terms. So it would fill only with more of the inhibitor, or less of that gas."]}}, "SiO₂": {"form": "a layer of SiC₄H₁₂N from SiMe₂(NMe₂)₂, held by Si–O bonds, in place of some of the face's H (SiMe₂(NMe₂)₂ + H* → SiC₄H₁₂N* + C₂H₇N)", "molecules_in_the_cell": 3, "molecules_per_nm2": 2.1, "height_Å": 3.8, "bonds_to_the_face": {"Si–O": {"for_each_molecule": 1.0, "mean_Å": 1.68}}, "share_of_the_face_hidden_from_above": 0.74, "widest_opening_from_above_Å": 4.0, "widest_opening_with_one_missing_Å": 6.1, "face's_protons_left_in_the_cell": {"O–H": 3}, "energy_of_adding_the_first_eV": {"r²SCAN+rVV10": -1.47, "rev-vdW-DF2": -1.4, "optB88-vdW": -1.56, "HSE06-D3(BJ)": -1.49, "ωB97M-V": -1.41, "spread": "0.16 eV (11%)"}, "loss_by_heat": {"equation": "C₄H₁₂NOSi* + H* → C₄H₁₃NOSi", "doubts": ["Some of these results are doubtful; see the notes after them."], "top_eV": {"r²SCAN+rVV10": 2.06, "rev-vdW-DF2": 1.89, "optB88-vdW": 1.96, "HSE06-D3(BJ)": 2.03, "ωB97M-V": 2.03, "spread": "0.17 eV (8%)"}, "reaction_energy_with_the_by_product_in_the_gas_eV": {"r²SCAN+rVV10": 2.52, "rev-vdW-DF2": 2.26, "optB88-vdW": 2.59, "HSE06-D3(BJ)": 2.54, "ωB97M-V": 2.56, "spread": "0.33 eV (13%)"}, "vibrations": "calculated", "log10_rate_per_molecule_per_second": {"r²SCAN+rVV10": [-11.2, -6.6, -3.4], "rev-vdW-DF2": [-9.2, -4.9, -2.0], "optB88-vdW": [-10.5, -5.7, -2.6], "HSE06-D3(BJ)": [-10.9, -6.3, -3.2], "ωB97M-V": [-10.9, -6.3, -3.2], "spread": [2.0, 1.7, 1.4]}, "notes_on_the_results": {"doubts": ["Another proposed path, which might be lower, came to nothing in DFT.", "A path with a saddle 0.22 eV lower was passed over, for its poorer product or its other stages.", "The layer is crowded, in that its weakest molecule gains 0.5 eV less than a lone one in r²SCAN+rVV10. Any one molecule's loss can relieve that, so a fast loss may only thin the layer."]}}, "loss_by_H₂O": {"equation": "C₄H₁₂NSi* + H₂O → C₄H₁₃NOSi + H*", "doubts": ["Some of these results are doubtful; see the notes after them."], "top_eV": {"r²SCAN+rVV10": 0.93, "rev-vdW-DF2": 0.92, "optB88-vdW": 0.92, "HSE06-D3(BJ)": 1.05, "ωB97M-V": 1.04, "spread": "0.13 eV (14%)"}, "reaction_energy_with_the_by_product_in_the_gas_eV": {"r²SCAN+rVV10": 0.35, "rev-vdW-DF2": 0.25, "optB88-vdW": 0.52, "HSE06-D3(BJ)": 0.47, "ωB97M-V": 0.52, "spread": "0.27 eV (77%)"}, "vibrations": "calculated", "log10_rate_per_molecule_per_second": {"r²SCAN+rVV10": [-10.5, -8.3, -6.8], "rev-vdW-DF2": [-10.3, -8.2, -6.7], "optB88-vdW": [-10.3, -8.2, -6.7], "HSE06-D3(BJ)": [-11.8, -9.4, -7.7], "ωB97M-V": [-11.7, -9.3, -7.7], "spread": [1.5, 1.2, 1.0]}, "notes_on_the_results": {"doubts": ["The layer is crowded, in that its weakest molecule gains 0.5 eV less than a lone one in r²SCAN+rVV10. Any one molecule's loss can relieve that, so a fast loss may only thin the layer."]}}}}, "precursor_on_a_full_layer": {"Cu(111)": "It wasn't calculated, since this layer isn't shown to stay at any of these temperatures, by any of the methods.", "SiO₂": {"cell": "1.45 nm², with 152 atoms in the slab and its layer, 1×1 k-points and a cutoff of 540 eV", "whole_molecule": {"held_by": "no bond or hydrogen bond, going by distances", "shortest_distances_Å": {"its H to the face's O": 2.32}, "height_of_its_Hf_above_the_undisturbed_layer's_highest_heavy_atom_Å": 1.4, "bader_charge_of_the_bound_molecule_e": 0.0, "binding_energy_eV": {"r²SCAN+rVV10": -0.86, "rev-vdW-DF2": -0.81, "optB88-vdW": -1.16, "HSE06-D3(BJ)": -0.96, "ωB97M-V": -0.99, "spread": "0.35 eV (41%)"}, "vibrations": "estimated", "desorption": {"log10_prefactor_per_second_at_250_C": 17.6, "log10_rate_constant_per_second": {"r²SCAN+rVV10": [8.7, 10.4, 11.6], "rev-vdW-DF2": [9.3, 10.9, 12.0], "optB88-vdW": [5.1, 7.5, 9.1], "HSE06-D3(BJ)": [7.6, 9.5, 10.8], "ωB97M-V": [7.2, 9.2, 10.5], "spread": [4.2, 3.4, 2.9]}}}, "fastest_reaction_by_r²SCAN+rVV10_at_250_C": {"equation": "O–H* + HfCp₂Cl₂ → O–Hf(C₅H₅)₂Cl* + HCl", "doubts": ["Some of these results are doubtful; see the notes after them."], "sort": "exchange of its Cl with the face's O–H", "lengths_at_its_top_Å": {"O–H, parting": 1.37, "H–Cl, forming": 1.43, "Hf–O, forming": 2.18}, "barrier_eV": {"r²SCAN+rVV10": 1.69, "rev-vdW-DF2": 1.88, "optB88-vdW": 1.83, "HSE06-D3(BJ)": 1.9, "ωB97M-V": 1.57, "spread": "0.33 eV (20%)"}, "top_eV": {"r²SCAN+rVV10": 0.83, "rev-vdW-DF2": 1.07, "optB88-vdW": 0.67, "HSE06-D3(BJ)": 0.95, "ωB97M-V": 0.58, "spread": "0.49 eV (59%)"}, "reaction_energy_with_the_by_product_in_the_gas_eV": {"r²SCAN+rVV10": 1.08, "rev-vdW-DF2": 1.22, "optB88-vdW": 0.89, "HSE06-D3(BJ)": 1.1, "ωB97M-V": 0.77, "spread": "0.45 eV (42%)"}, "desorption_barrier_of_the_by_product_eV": {"r²SCAN+rVV10": 0.25, "rev-vdW-DF2": 0.16, "optB88-vdW": 0.23, "HSE06-D3(BJ)": 0.15, "ωB97M-V": 0.19, "spread": "0.10 eV (40%)"}, "vibrations": "estimated", "log10_prefactor_per_second_at_250_C": 11.0, "notes_on_the_results": {"doubts": ["Its saddle is so flat that the precursor's and the reacting atoms' vibrations show no unstable mode, so it may be only a shoulder."]}}, "log10_rate_of_the_fastest_reaction_per_site_per_second": {"r²SCAN+rVV10": [-12.5, -10.5, -9.2], "rev-vdW-DF2": [-15.2, -12.8, -11.2], "optB88-vdW": [-10.5, -9.0, -7.9], "HSE06-D3(BJ)": [-13.8, -11.6, -10.2], "ωB97M-V": [-9.4, -8.1, -7.3], "spread": [5.8, 4.7, 3.9]}, "other_reactions": [{"equation": "O–H* + HfCp₂Cl₂ → O–Hf(C₅H₅)Cl₂* + CpH", "r²SCAN+rVV10": {"top_eV": 1.51, "reaction_energy_with_the_by_product_in_the_gas_eV": 0.44}}, {"equation": "O–[C₄H₁₂NSi]* + HfCp₂Cl₂ → O–Hf(C₅H₅)₂Cl* + [C₄H₁₂NSi]Cl, where the inhibitor's group is in square brackets", "doubts": ["Its way in between the inhibitors wasn't followed all the way from the gas, and may have a higher point."], "r²SCAN+rVV10": {"top_eV": 2.39, "reaction_energy_with_the_by_product_in_the_gas_eV": 0.41}}]}}, "precursor_on_a_layer_with_one_molecule_missing": {"Cu(111)": "It wasn't calculated, since this layer isn't shown to stay at any of these temperatures, by any of the methods.", "SiO₂": {"cell": "1.45 nm², with 135 atoms in the slab and its layer, 1×1 k-points and a cutoff of 540 eV", "whole_molecule": {"held_by": "no bond or hydrogen bond, going by distances", "shortest_distances_Å": {"its H to the face's O": 2.32}, "height_of_its_Hf_above_the_undisturbed_layer's_highest_heavy_atom_Å": 0.6, "bader_charge_of_the_bound_molecule_e": 0.0, "binding_energy_eV": {"r²SCAN+rVV10": -0.87, "rev-vdW-DF2": -0.81, "optB88-vdW": -1.12, "HSE06-D3(BJ)": -0.99, "ωB97M-V": -0.98, "spread": "0.31 eV (36%)"}, "vibrations": "estimated", "desorption": {"log10_prefactor_per_second_at_250_C": 17.6, "log10_rate_constant_per_second": {"r²SCAN+rVV10": [8.6, 10.4, 11.5], "rev-vdW-DF2": [9.4, 11.0, 12.0], "optB88-vdW": [5.6, 8.0, 9.5], "HSE06-D3(BJ)": [7.2, 9.2, 10.6], "ωB97M-V": [7.3, 9.3, 10.6], "spread": [3.8, 3.0, 2.5]}}}, "fastest_reaction_by_r²SCAN+rVV10_at_250_C": {"equation": "O–H* + HfCp₂Cl₂ → O–Hf(C₅H₅)₂Cl* + HCl", "sort": "exchange of its Cl with the face's O–H", "lengths_at_its_top_Å": {"O–H, parting": 1.06, "H–Cl, forming": 1.72, "Hf–O, forming": 2.23}, "barrier_eV": {"r²SCAN+rVV10": 1.2, "rev-vdW-DF2": 1.26, "optB88-vdW": 1.2, "HSE06-D3(BJ)": 1.2, "ωB97M-V": 1.15, "spread": "0.11 eV (9%)"}, "top_eV": {"r²SCAN+rVV10": 0.34, "rev-vdW-DF2": 0.46, "optB88-vdW": 0.08, "HSE06-D3(BJ)": 0.21, "ωB97M-V": 0.17, "spread": "0.38 eV (112%)"}, "reaction_energy_with_the_by_product_in_the_gas_eV": {"r²SCAN+rVV10": 0.09, "rev-vdW-DF2": 0.15, "optB88-vdW": -0.2, "HSE06-D3(BJ)": -0.07, "ωB97M-V": -0.13, "spread": "0.35 eV"}, "desorption_barrier_of_the_by_product_eV": {"r²SCAN+rVV10": 0.17, "rev-vdW-DF2": 0.14, "optB88-vdW": 0.23, "HSE06-D3(BJ)": 0.14, "ωB97M-V": 0.18, "spread": "0.09 eV (53%)"}, "vibrations": "calculated and estimated", "log10_prefactor_per_second_at_250_C": 11.7, "notes_on_the_results": {"doubts": ["The search met a form of the layer that lies 0.30 eV below the one that it was given, and its energies count from that."]}}, "log10_rate_of_the_fastest_reaction_per_site_per_second": {"r²SCAN+rVV10": [-6.6, -5.8, -5.2], "rev-vdW-DF2": [-8.0, -6.9, -6.1], "optB88-vdW": [-3.6, -3.3, -3.1], "HSE06-D3(BJ)": [-5.1, -4.6, -4.2], "ωB97M-V": [-4.7, -4.2, -3.8], "spread": [4.4, 3.6, 3.0]}, "other_reactions": [{"equation": "O–H* + HfCp₂Cl₂ → O–Hf(C₅H₅)Cl₂* + CpH", "r²SCAN+rVV10": {"top_eV": 0.65, "reaction_energy_with_the_by_product_in_the_gas_eV": -0.34}, "notes_on_the_results": {"doubts": ["The search met a form of the layer that lies 0.30 eV below the one that it was given, and its energies count from that."]}}, {"equation": "O–[C₄H₁₂NSi]* + HfCp₂Cl₂ → O–Hf(C₅H₅)₂Cl* + [C₄H₁₂NSi]Cl, where the inhibitor's group is in square brackets", "r²SCAN+rVV10": {"top_eV": 2.2, "reaction_energy_with_the_by_product_in_the_gas_eV": 0.24}, "notes_on_the_results": {"doubts": ["The search met a form of the layer that lies 0.30 eV below the one that it was given, and its energies count from that."]}}], "notes_on_the_results": {"doubts": ["The search met a form of the layer that lies 0.30 eV below the one that it was given, and its energies count from that."]}}}, "comparison": {"about": "These are calculated steps on ideal slabs, and no forecast of whether or where a film grows, even where the methods agree. A rule that we built on such steps called 22 of 50 published cases of selective deposition rightly (44%), where always saying “no selectivity” gets 25. What follows comes from the same states as the rates above. The precursor's uptake is how often an empty site gains it for at least a second. Where the bound molecule stays that long, every collision is assumed to count, less any that a calculated saddle before that state turns back. Otherwise it's the collisions times the chance of its likeliest reaction that leaves its central atom there. It has a range where a product can fall back or carry that atom off, or where the whole molecule, if it ignored its neighbours, would fill most sites but leaves within a second, as the further step that uses that state up takes a second or no time. Where r²SCAN+rVV10 has a by-product leave within that second, its calculated exit is the further step, and gives no range. By our own criterion the inhibitor stays where a lone molecule takes the layer's form within 100 s at 100 Pa, and then can't return to the gas within a second. A form that loses an H to a metal, or an acidic one to a bare metallic nitride's N or a metal's adsorbed O (whose hop to the metal is assumed), stays instead unless it's over 0.2 eV uphill in free energy, with that H adsorbed or gone as H₂ at 0.1 Pa, and always where we lack the H's energy. The layer is then taken to be complete, unless heat removes one of its molecules, or takes one over the top of a scission on a metal (other than a β hydrogen's), within a second, which may only thin it, and the precursor then has no rate. Nor has it where a form that wouldn't last crosses such a top, or loses one of two fragments other than H, sooner than it returns to the gas. Otherwise, where no form stays the surface is taken to be clean, though a few molecules may still break there, and where only another form does, whose layer wasn't calculated, the precursor has no rate. A layer is full by our own cut-off on what a further molecule gains, and a missing molecule's site is as it was before the inhibitor came. Further bonds, cross-links and reactions of a molecule's leftover ligands are left out, and only a few sorts of loss were searched. A form that has given off a by-product is assumed not to return, though on a hydroxylated oxide it might, by taking a neighbouring OH's proton.", "the_inhibitor's_fate": {"Cu(111)": {"r²SCAN+rVV10": ["has no known fate (its layer's energies and a lone molecule's disagree)", "doesn't stay", "doesn't stay"], "rev-vdW-DF2": ["doesn't stay", "doesn't stay", "doesn't stay"], "optB88-vdW": ["doesn't stay", "doesn't stay", "doesn't stay"]}, "SiO₂": {"r²SCAN+rVV10": ["stays", "stays", "stays"], "rev-vdW-DF2": ["stays", "stays", "stays"], "optB88-vdW": ["stays", "stays", "stays"], "HSE06-D3(BJ)": ["stays", "stays", "stays"], "ωB97M-V": ["stays", "stays", "stays"]}}, "log10_of_the_precursor's_uptake_on_Cu(111)_over_that_on_SiO₂": {"without the inhibitor": {"r²SCAN+rVV10": ["-3.1 to 2.0", "-2.4 to 3.0", "-1.7 to 3.4"], "rev-vdW-DF2": ["-6.3 to 0.6", "-6.2 to 0.8", "-4.9 to 1.0"], "optB88-vdW": ["-9.2 to -0.9", "-8.5 to -0.4", "-7.0 to 0.0"], "spread": [6.1, 6.1, 5.3]}}, "at_250_C": {"the inhibitor": "By r²SCAN+rVV10, on Cu(111) the inhibitor doesn't stay, and on SiO₂ it stays. On SiO₂ one more molecule would still lower the free energy, by up to 0.5 eV, so a real layer may be denser, and may block better. On SiO₂ each of its molecules keeps a reactive group on its Si, whose further reactions are left out.", "without the inhibitor": "By r²SCAN+rVV10, on Cu(111) the precursor is taken up by reacting (HfCp₂Cl₂ → C₁₀H₉Cl₂Hf* + H*, by C–H scission), at about 10^-1 s⁻¹, or at about 10^4 s⁻¹ if the product of another path (HfCp₂Cl₂ → Hf(C₅H₅)₂Cl* + Cl*), which can fall back, is used up at once. On Cu(111) that holds only if the H that it loses doesn't return, which is unlikely unless it reacts further, as the step is uphill in free energy even with that H gone as H₂. On SiO₂ the precursor is taken up by reacting (O–H* + HfCp₂Cl₂ → O–Hf(C₅H₅)₂Cl* + HCl), at about 10^1 s⁻¹. On SiO₂ that reaction may have an easier way than the one that is given, so the rate may be too low. Its calculated uptake is left undecided between the two by all 3 methods."}}, "run_times": {"about": "Measured hours of all the calculations that this pair draws on, most of which other records share. A card is a GPU.", "programs": ["dft", "dft", "PET-MAD-S 1.6.0", "dft-python", "simple-dftd3 1.7"], "r²SCAN+rVV10": {"core_hours": 1443.61, "card_hours": 0.24}, "rev-vdW-DF2": {"core_hours": 83.04}, "optB88-vdW": {"core_hours": 84.87}, "HSE06-D3(BJ)": {"core_hours": 50.26, "card_hours": 0.11}, "ωB97M-V": {"core_hours": 259.88, "card_hours": 0.24}, "searches, and other runs": {"core_hours": 569.02, "card_hours": 0.22}}}